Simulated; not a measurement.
{"formula": "Pt3Ag2", "space_group": "P-3m1", "property": "Bader charges", "method": {"name": "r²SCAN, with Bader's analysis of the density", "program": "our DFT code", "known_error": "In our tests on over 100 crystals, our DFT code's and VASP's mean charges of an element differed by 0.01 e in the median, and by about 0.3 e at most, in perchlorates, where our DFT code's match a calculation with all the electrons."}, "notes": ["Sites are numbered by element in the order of the structure's list, and are given only where an element's atoms differ by 0.05 e or more.", "A Bader charge is not an oxidation state: in a salt it's usually smaller, and in an alloy it also counts how the atoms share the space.", "Our own script averages the atoms' charges, and gives any maximum of the density on a bond between two like atoms of a non-metal or metalloid to those atoms.", "Electrons between the atoms, as in an electride, count as an atom's unless the density has a maximum there.", "The values leave out spin–orbit coupling."], "caution": "The crystal's structure or ground state is in some doubt; see the notes after the results.", "structure": {"cell": {"a": 2.766, "c": 12}, "sites": [["Pt", "1a", 0, 0, 0], ["Pt", "2d", "1/3", "2/3", 0.3996], ["Ag", "2d", "1/3", "2/3", 0.7998]], "relaxed_in": "r²SCAN", "starting_structure": "a calculated one from the Alexandria database"}, "values": {"mean_charges_e": {"Pt": -0.15, "Ag": 0.23}, "charges_of_unlike_sites_e": {"Pt1": -0.22, "Pt2": -0.12}, "mean_basin_volumes_Å3": {"Pt": 16.8, "Ag": 14.6}}, "ground_state": {"method": "r²SCAN", "program": "our DFT code", "energy_above_hull_meV_per_atom": 29, "magnetic_order": "none"}, "notes_on_the_results": {"notes": ["The remaining notes are on the crystal's structure and ground state.", "Another structure of this formula, one from Alexandria in space group R-3m, lies 7 meV per atom below the crystal."]}, "run_times": {"this_property": ["Our DFT code, r²SCAN single point with Bader charges (5 atoms, 1,296 k-points): 17 s on 4 vCPUs (Intel Xeon)."]}}